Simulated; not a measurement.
{"formula": "HfGeO4", "space_group": "I4_1/a", "property": "relaxed structure and ground state", "method": {"name": "r²SCAN+D4", "program": "dft", "in_general": "The crystal is relaxed with density functional theory in a plane-wave PAW code, using r²SCAN+D4, with spin. That is r²SCAN, a meta-GGA functional, with the D4 correction for dispersion forces. DFT starts from a learned potential's guess (PET-MAD or PET-OMat) where that lies near the starting structure, and from the starting structure too where the guess goes far. A few collinear magnetic orders are tried wherever a moment survives, and the relaxation keeps the starting symmetry unless such an order lowers it. All this is at 0 K, for perfectly ordered crystals, without zero-point energy, spin–orbit coupling or a Hubbard U. D4 adds an attraction between pairs of atoms, whose strength goes by their elements, their numbers of neighbours and their estimated charges, and a term for triples. For many elements the pairs' strength can change abruptly with the number of neighbours, which put steps of up to 40 meV per atom in the energies of their measured crystals as we scaled the cells. Such steps turned up with Be, Na, Mg, K, Ca, Cr, Mn, Fe, Co, Ni, Rb, Sr, Tc, Ru, Pd, In, Sn, Cs, Ba, Eu, Re, Os, Tl and Pb, though seldom with some of them. Smaller ones, of up to about 7 meV per atom, also turned up with some of the other elements, most often Mo and W."}, "structure": {"origin_choice": 2, "cell": {"a": 4.847, "c": 10.494}, "sites": [["Hf", "4a", 0, 0.25, 0.125], ["Ge", "4b", 0, 0.25, 0.625], ["O", "16f", 0.1725, 0.0182, 0.2931]], "relaxed_in": "r²SCAN+D4", "starting_structure": "a measured one from the Crystallography Open Database", "before_relaxation": {"space_group": "I4_1/a", "origin_choice": 2, "cell": {"a": 4.862, "c": 10.497}, "sites": [["Hf", "4a", 0, 0.25, 0.125], ["Ge", "4b", 0, 0.25, 0.625], ["O", "16f", 0.1739, 0.0178, 0.2919]]}}, "values": {"volume_Å3_per_atom": 10.27, "density_g_per_cm3": 8.49, "formation_energy_eV_per_atom": -2.884, "band_gap_eV": 5.03, "least_direct_gap_eV": 5.17, "magnetic_order": "none"}, "measured": ["Measured at an unlisted temperature: a = 4.862 Å and c = 10.497 Å (Ennaciri et al., Journal of the Less Common Metals, 1986; COD 1001684). The relaxed volume is 0.6% smaller. In the measured cell, the relaxed fractional coordinates put every atom within 0.02 Å of its measured place."], "notes_on_the_results": {"notes": ["Relaxed HfGeO₄: space group I4_1/a, 12 atoms in the primitive cell, 10.27 Å³ per atom, 8.49 g/cm³", "Neighbours: Hf has 8 O (4 at 2.13 and 4 at 2.25 Å) [HfO₈ triangular dodecahedron]. Ge has 4 O at 1.77 Å [GeO₄ tetrahedron, angles 104 to 122°]. O has 1 Ge at 1.77 Å and 2 Hf at 2.13 and 2.25 Å. The shortest Hf–Ge distance is 3.43 Å, Hf–Hf 3.57 Å and Ge–Ge 3.57 Å.", "Formation energy: −2.884 eV per atom, from hcp Hf (space group P6_3/mmc), Ge (space group Fd-3m) and O₂ molecules.", "Magnetism: no moments survive from a start with parallel spins.", "Band gap (r²SCAN+D4): 5.03 eV, indirect, from Γ to a point near k = (0.58, 0.15, 0.01). The least direct gap is 5.17 eV, at a point near k = (0.6, 0.13, 0.03). Here k is in the reciprocal axes of the conventional cell."]}, "run_times": {"this_calculation": ["r²SCAN+D4 single point, 2 runs (12 atoms): 8 s (75 k-points, spin-polarised) and 11 s (432 k-points) on 4 vCPUs (AMD EPYC).", "r²SCAN+D4 relaxation (12 atoms, 75 k-points, 5 steps): 9 s on 4 vCPUs (AMD EPYC).", "r²SCAN+D4 single point with band energies, 3 runs (12 atoms, 75 k-points): from 6 s (bands at 19 k-points) to 10 s (bands at 81 k-points) on 4 vCPUs (AMD EPYC), summing to 24 s.", "Together these used 3.5 vCPU-minutes."]}}